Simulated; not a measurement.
{"formula": "Ba7Ag4Au", "space_group": "Cm", "property": "Bader charges", "method": {"name": "r²SCAN, with Bader's analysis of the density", "program": "our DFT code", "known_error": "In our tests on over 100 crystals, our DFT code's and VASP's mean charges of an element differed by 0.01 e in the median, and by about 0.3 e at most, in perchlorates, where our DFT code's match a calculation with all the electrons."}, "notes": ["Sites are numbered by element in the order of the structure's list, and are given only where an element's atoms differ by 0.05 e or more.", "A Bader charge is not an oxidation state: in a salt it's usually smaller, and in an alloy it also counts how the atoms share the space.", "Our own script averages the atoms' charges, and gives any maximum of the density on a bond between two like atoms of a non-metal or metalloid to those atoms.", "Electrons between the atoms, as in an electride, count as an atom's unless the density has a maximum there.", "The values leave out spin–orbit coupling."], "structure": {"cell": {"a": 15.792, "b": 4.689, "c": 14.461, "beta": 104.66}, "sites": [["Ba", "2a", 0, 0, 0], ["Ba", "2a", 0.0711, 0, 0.5627], ["Ba", "2a", 0.2911, 0, 0.4203], ["Ba", "2a", 0.3817, 0, 0.7319], ["Ba", "2a", 0.5357, 0, 0.2755], ["Ba", "2a", 0.6906, 0, 0.8296], ["Ba", "2a", 0.7695, 0, 0.1389], ["Ag", "2a", 0.036, 0, 0.7814], ["Ag", "2a", 0.3347, 0, 0.9723], ["Ag", "2a", 0.7363, 0, 0.5915], ["Ag", "2a", 0.9167, 0, 0.3541], ["Au", "2a", 0.1512, 0, 0.2061]], "relaxed_in": "r²SCAN", "starting_structure": "a calculated one from the Alexandria database"}, "values": {"mean_charges_e": {"Ba": 1.07, "Ag": -1.47, "Au": -1.58}, "charges_of_unlike_sites_e": {"Ba1": 1.03, "Ba2": 1.03, "Ba3": 1.1, "Ba4": 1.04, "Ba5": 1.1, "Ba6": 1.05, "Ba7": 1.11, "Ag1": -1.47, "Ag2": -1.5, "Ag3": -1.52, "Ag4": -1.4}, "mean_basin_volumes_Å3": {"Ba": 37.6, "Ag": 51.6, "Au": 48.7}}, "ground_state": {"method": "r²SCAN", "program": "our DFT code", "energy_above_hull_meV_per_atom": 59, "magnetic_order": "none"}, "run_times": {"this_property": ["Our DFT code, r²SCAN single point with Bader charges (12 atoms, 225 k-points): 32 s on 16 vCPUs (AMD EPYC)."]}}